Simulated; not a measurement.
{"formula": "ZnSiN2", "space_group": "Pna2_1", "property": "point defect", "of": {"defect": "P on Si's site"}, "method": {"name": "HSE06 supercell at one k-point, with the atoms relaxed from where r²SCAN left them after a search in PBEsol, and corrected for its size, with r²SCAN's changes of energy in a larger supercell of 160 atoms", "program": "VASP 6.6.1, with our DFT code for the band gap and the permittivities, and pydefect 0.10.1 for the correction", "known_error": "Twenty donors' levels were 0.13 eV from measured ones on average, but the eight deeper than 0.1 eV were 0.3 off and the worst 1.2; those tests had no larger supercell and no relaxation in the hybrid."}, "notes": ["Charges from +1 to −1 were calculated, in a supercell of 64 atoms whose images lie 9.6 Å apart. There, at one mean-value k-point, away from Γ, VASP relaxed 17 defect structures with PBEsol, and then, with r²SCAN, the best at each charge that the defect held. A relaxation stops, often at its first step in the second functional, once it is predicted to gain under 4 meV more in the first or 8 meV in the second, and that gain is counted. One that runs out of steps may have up to 50 meV left. The size correction (after Kumagai and Oba) uses a static permittivity of 9.0 to 9.8 by axis.", "VASP then relaxed the perfect cell and four of the defect's structures in HSE06, on the same lattice. The perfect cell's atoms moved by up to 0.01 Å, which gained 0.01 eV, and the defect's structures were given the same moves beforehand. The valence-band top is the perfect cell's highest level, moved by r²SCAN's step from its k-point to the true top. The gap of 4.83 eV is HSE06's by our DFT code on r²SCAN's structure, less the 0.02 eV by which relaxing narrowed it at the cell's k-point.", "Only the nearest neighbours are listed, so longer bonds may be left out.", "The remaining notes are on the crystal's structure and ground state.", "The gap in r²SCAN is typically 20 to 30% too narrow, by our tests."], "caution": "Some of these results are doubtful; see the notes after them.", "values": {"host_band_gap_eV": 4.83, "stable_charges": [1, 0], "transition_levels": [{"charges": "+1/0", "above_valence_band_eV": 4.78, "below_conduction_band_eV": 0.05, "kind": "shallow donor"}]}, "structure": {"cell": {"a": 5.235, "b": 6.254, "c": 5.022}, "sites": [["Zn", "4a", 0.0836, 0.1245, 0], ["Si", "4a", 0.0727, 0.6251, 0.001], ["N", "4a", 0.0555, 0.5988, 0.3469], ["N", "4a", 0.1077, 0.1519, 0.4055]], "relaxed_in": "r²SCAN", "starting_structure": "a calculated one from the Materials Project"}, "ground_state": {"method": "r²SCAN", "program": "our DFT code", "energy_above_hull_meV_per_atom": 0, "magnetic_order": "none"}, "notes_on_the_results": {"notes": ["With r²SCAN, VASP also relaxed the states that are stable or nearly so in a larger supercell, of 160 atoms whose images lie 12.5 Å apart, and corrected them likewise. That changed their energies by −0.01 eV at +1 and +0.16 eV at −1. HSE06 wasn't run in that cell, and its energies at those charges are given the same changes.", "As the Fermi level rises through the gap, the defect's charge goes from +1 to 0. (+1/0) is shallow: no deeper state of its electron was found, and a hydrogen-like model with a calculated band mass of 0.35 free-electron masses binds it by roughly 0.054 eV. No negative state was found to be stable in the gap (though the crossing (+1/−1) lies only 0.11 eV inside the conduction band).", "Counting from the valence-band top, the study from r²SCAN's energies, in HSE06's gap of 4.85 eV on r²SCAN's structure, has (+1/0) shallow, about 0.054 eV from the conduction-band bottom by a hydrogen-like model.", "At a charge of +1, it has 4 N at 1.66 Å, where Si had 4 N at 1.74 Å.", "At a charge of −1 it can rearrange, but the best such structure that was found misses being stable by 0.28 eV where it comes nearest: it has 3 N at 1.69 to 1.75 Å, where Si had 4 N at 1.74 Å (of which 1 N is now 2.85 Å away), and one N atom has moved 1.1 Å away from the defect's site.", "The defect's own relaxation in HSE06 gained 0.00 eV at +1, 0.01 eV at 0 and 0.02 eV at −1.", "These further numbers aren't settled. Another state at a charge of 0 isn't counted, since some of the charge is in a band. If it is counted, then by HSE06's own states, at +1, 0 and −1, (+1/0) lies 0.46 eV inside the conduction band. The energy of so spread an electron depends on the cell. At its one k-point, the perfect crystal's lowest empty level lies 0.97 eV above the conduction-band bottom, and the electron gains up to 0.20 eV by exchange with itself.", "A shallow level's depth isn't the hybrid's own, since the model takes its mass and permittivity from the study in r²SCAN. HSE06 often makes so wide a gap too narrow, by a few tenths of an eV or, in the widest, by over 2 eV, so levels may lie further from one edge or both than is given, and one just inside the true gap may be missed."]}, "run_times": {"this_property": ["Our DFT code, r²SCAN single point (16 atoms, 72 k-points): 8 s on 4 vCPUs (Intel Xeon 6975P-C).", "Our DFT code, HSE06 single point with band energies (16 atoms, 36 k-points, bands at 8 k-points): 66 s on 16 vCPUs (AMD EPYC).", "Our DFT code, r²SCAN single point with band energies (16 atoms, 108 k-points, bands at 4 k-points): 10 s on 4 vCPUs (AMD EPYC).", "Our DFT code, r²SCAN DFPT Γ-point phonons, permittivity and Born charges with their ground state (16 atoms, 72 k-points, further k-points of its own for the field's response): 4 s on one H100 GPU.", "pydefect, finite-size charge corrections, 23 runs: 2 to 3 s each on 4 vCPUs, summing to 50 s.", "Its runs, timed or not, include those on the perfect crystal, and the semilocal search for the defect's structures."]}}